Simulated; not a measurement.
{"formula": "HgSnI2", "space_group": "R3m", "property": "spin–orbit splittings at the band edges", "method": {"name": "r²SCAN with spin–orbit coupling", "program": "dft", "known_error": "In our tests on 11 semiconductors with no atom heavier than tellurium, r²SCAN's split-off energies were typically 5% under the measured ones (in Carrier and Wei, arXiv:cond-mat/0403409), while its gaps are usually too narrow, and its spin splittings have had only one test against measurement (Sakano et al., arXiv:1205.3005)."}, "notes": ["The bands, and so the gap, were made self-consistent with spin–orbit coupling, with no atom moved.", "The remaining notes are on the crystal's structure and ground state.", "The gap of a halide in r²SCAN+rVV10 is typically 25 to 35% too narrow, by our tests.", "With spin–orbit coupling a gap in r²SCAN+rVV10 is usually too narrow, so it needn't be nearer the real one than the gap without."], "caution": "The crystal's structure or ground state is in some doubt; see the notes after the results.", "values": {"r²SCAN_gap_without_the_coupling_eV": 1.7, "r²SCAN_gap_with_the_coupling_eV": 1.54, "valence_top_at": "Γ", "conduction_bottom_at": "Γ", "valence_spin_splitting_meV": 0, "valence_spin_splitting_coefficient_α_eV_Å": "under 0.05", "conduction_spin_splitting_meV": 0, "conduction_spin_splitting_coefficient_α_eV_Å": "under 0.05"}, "structure": {"cell": {"a": 4.398, "c": 28.74}, "sites": [["Hg", "3a", 0, 0, 0], ["Sn", "3a", 0, 0, 0.1669], ["I", "3a", 0, 0, 0.5666], ["I", "3a", 0, 0, 0.7672]], "relaxed_in": "r²SCAN+rVV10", "starting_structure": "a calculated one from the Alexandria database"}, "ground_state": {"method": "r²SCAN+rVV10", "program": "dft", "energy_above_hull_meV_per_atom": 94, "magnetic_order": "none"}, "notes_on_the_results": {"notes": ["Without the coupling, neither edge is a threefold level that lies clear of the other bands, so no split-off energy is given.", "Spins at the valence edge: the band's two branches lie within 1 meV of each other. Near Γ they have no splitting that is linear in k, or one with a coefficient under 0.05 eV Å. The fit gives about 0.022, which is too small to be resolved here.", "Spins at the conduction edge: the band's two branches lie within 1 meV of each other. Near Γ they have no splitting that is linear in k, or one with a coefficient under 0.05 eV Å. The fit gives about 0.037, which is too small to be resolved here.", "The remaining notes are on the crystal's structure and ground state.", "The crystal's strongest bonds, judged by their lengths, formed layers before its relaxation, and now form a three-dimensional network."]}, "run_times": {"this_property": ["r²SCAN single point, 2 runs (4 atoms): 5 s (64 k-points) and 10 s (338 k-points) on 4 vCPUs (Intel Xeon).", "r²SCAN single point with band energies, 2 runs (4 atoms, 64 k-points): 6 s (bands at 7 k-points) and 17 s (bands at 48 k-points) on 4 vCPUs (Intel Xeon).", "r²SCAN+SOC single point with band energies (4 atoms, 64 k-points, with a search for the band edges over many further k-points): 10 s on 16 vCPUs (Intel Xeon).", "Together these used 5.2 vCPU-minutes."]}}